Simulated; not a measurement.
{"formula": "Hg3SiS2F6", "space_group": "P-3m1", "property": "infrared spectrum", "method": {"name": "r²SCAN+rVV10, from the harmonic vibrations at Γ and the Born charges, with the response to a field in r²SCAN", "program": "dft", "known_error": "In our tests of r²SCAN on 200 measured infrared and Raman lines of 41 crystals, half of the frequencies were within 1.6% and nine in ten within 7%, soft ones worst, but no intensity was compared with a measurement."}, "notes": ["By symmetry, the optical modes are 3A1g + 4Eg, seen in Raman spectra alone; 5A2u + 7Eu, seen in infrared spectra alone; and 2A1u + A2g, seen in neither.", "Only a few kinds of bond are examined in naming a mode's motion, so it may also stretch others.", "The lines are at their harmonic, transverse frequencies, and a negative one is imaginary. Stability away from Γ wasn't calculated. Intensities are areas, averaged over directions and for a mole of the formula as it's written. A relative one has the largest as 100, and is null where symmetry forbids the line. Brackets give the direction of the field that is absorbed. Only the main shares of the kinetic energy are given.", "The values leave out spin–orbit coupling.", "The remaining notes are on the crystal's structure and ground state.", "The gap of a halide in r²SCAN+rVV10 is typically 25 to 35% too narrow, by our tests."], "caution": "Some of these results are doubtful; see the notes after them.", "structure": {"cell": {"a": 7.291, "c": 4.421}, "sites": [["Hg", "3e", 0.5, 0, 0], ["Si", "1b", 0, 0, 0.5], ["S", "2d", "1/3", "2/3", 0.241], ["F", "6i", 0.1104, 0.8896, 0.282]], "relaxed_in": "r²SCAN+rVV10", "starting_structure": "a calculated one from the Materials Project"}, "values": {"infrared_active_lines": 12, "strongest_line_cm-1": null, "as_calculated_for_the_unstable_structure": {"strongest_line_cm-1": 709, "its_intensity_km_per_mol": 2594, "total_intensity_km_per_mol": 4343, "highest_polar_longitudinal_frequency_cm-1": 763, "lines": [{"frequency_cm-1": -33, "symmetry": "A2g", "relative_intensity": null, "raman_active": false, "kinetic_energy": "F 100%", "motion": "turns SiF₆ groups"}, {"frequency_cm-1": 7, "symmetry": "A2u (∥ c)", "relative_intensity": 2, "raman_active": false, "kinetic_energy": "F 69%, Hg 16%", "motion": "shifts SiF₆ groups"}, {"frequency_cm-1": 13, "symmetry": "A1u", "relative_intensity": null, "raman_active": false, "kinetic_energy": "Hg 100%"}, {"frequency_cm-1": 45, "symmetry": "Eu (⊥ c)", "relative_intensity": 0, "raman_active": false, "kinetic_energy": "Hg 94%"}, {"frequency_cm-1": 70, "symmetry": "Eu (⊥ c)", "relative_intensity": 5, "raman_active": false, "kinetic_energy": "Hg 74%, F 22%"}, {"frequency_cm-1": 91, "symmetry": "Eg", "relative_intensity": null, "raman_active": true, "kinetic_energy": "F 100%", "motion": "turns SiF₆ groups"}, {"frequency_cm-1": 107, "symmetry": "Eu (⊥ c)", "relative_intensity": 9, "raman_active": false, "kinetic_energy": "F 44%, Hg 43%"}, {"frequency_cm-1": 123, "symmetry": "A2u (∥ c)", "relative_intensity": 0, "raman_active": false, "kinetic_energy": "Hg 86%"}, {"frequency_cm-1": 242, "symmetry": "A1g", "relative_intensity": null, "raman_active": true, "kinetic_energy": "S 100%", "motion": "stretches Hg–S"}, {"frequency_cm-1": 262, "symmetry": "Eu (⊥ c)", "relative_intensity": 1, "raman_active": false, "kinetic_energy": "F 99%", "motion": "bends SiF₆ groups"}, {"frequency_cm-1": 266, "symmetry": "A1u", "relative_intensity": null, "raman_active": false, "kinetic_energy": "F 100%", "motion": "bends SiF₆ groups"}, {"frequency_cm-1": 323, "symmetry": "A2u (∥ c)", "relative_intensity": 0, "raman_active": false, "kinetic_energy": "S 77%, Hg 23%", "motion": "stretches Hg–S"}, {"frequency_cm-1": 339, "symmetry": "Eg", "relative_intensity": null, "raman_active": true, "kinetic_energy": "S 94%", "motion": "stretches Hg–S"}, {"frequency_cm-1": 384, "symmetry": "Eg", "relative_intensity": null, "raman_active": true, "kinetic_energy": "F 97%", "motion": "bends SiF₆ groups"}, {"frequency_cm-1": 388, "symmetry": "Eu (⊥ c)", "relative_intensity": 4, "raman_active": false, "kinetic_energy": "S 82%", "motion": "stretches Hg–S"}, {"frequency_cm-1": 395, "symmetry": "A1g", "relative_intensity": null, "raman_active": true, "kinetic_energy": "F 100%", "motion": "bends SiF₆ groups"}, {"frequency_cm-1": 449, "symmetry": "A2u (∥ c)", "relative_intensity": 3, "raman_active": false, "kinetic_energy": "F 74%, Si 26%", "motion": "bends SiF₆ groups"}, {"frequency_cm-1": 468, "symmetry": "Eg", "relative_intensity": null, "raman_active": true, "kinetic_energy": "F 97%", "motion": "stretches Si–F antisymmetrically"}, {"frequency_cm-1": 477, "symmetry": "Eu (⊥ c)", "relative_intensity": 6, "raman_active": false, "kinetic_energy": "F 76%, Si 22%", "motion": "bends SiF₆ groups"}, {"frequency_cm-1": 666, "symmetry": "A1g", "relative_intensity": null, "raman_active": true, "kinetic_energy": "F 100%", "motion": "stretches Si–F symmetrically"}, {"frequency_cm-1": 674, "symmetry": "A2u (∥ c)", "relative_intensity": 36, "raman_active": false, "kinetic_energy": "Si 57%, F 43%", "motion": "stretches Si–F antisymmetrically"}, {"frequency_cm-1": 709, "symmetry": "Eu (⊥ c)", "relative_intensity": 100, "raman_active": false, "kinetic_energy": "Si 62%, F 38%", "motion": "stretches Si–F antisymmetrically"}]}}, "ground_state": {"method": "r²SCAN+rVV10", "program": "dft", "energy_above_hull_meV_per_atom": 53, "magnetic_order": "none"}, "notes_on_the_results": {"notes": ["No line or strength counts as a value, since the structure is unstable.", "The Born charges, as means over directions and each element's atoms, are 1.54 for Hg, 4.55 for Si, −0.60 for S and −1.33 for F. A line's dipole needn't follow from the mean Born charges, since their principal values run from 0.80 to 2.53 for Hg and from −2.19 to −0.78 for F.", "An imaginary frequency means that in r²SCAN+rVV10 the crystal would distort along that vibration. Moving the atoms along the vibration at 33i cm⁻¹ would lower the space group to P-3.", "The polar mode at 7 cm⁻¹ is so soft that a small error in the forces would move it far.", "The remaining notes are on the crystal's structure and ground state.", "The crystal lies 53 meV per atom above another structure of this formula, one from Alexandria in space group C2/m."]}, "run_times": {"this_property": ["r²SCAN+rVV10 finite-difference Γ-point phonons with their ground state (12 atoms, 60 k-points): 39 s on 16 vCPUs (AMD EPYC).", "r²SCAN DFPT permittivity and Born charges with their ground state (12 atoms, 60 k-points, further k-points of its own for the field's response): 15 s on 16 vCPUs (AMD EPYC).", "Together these used 14 vCPU-minutes."]}}